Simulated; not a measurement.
{"formula": "C2H9Ag2N2S3Sb", "space_group": "Pc", "property": "Bader charges", "method": {"name": "r²SCAN+rVV10, with Bader's analysis of the density", "program": "our DFT code", "known_error": "In our tests on over 100 crystals, our DFT code's and VASP's mean charges of an element differed by 0.01 e in the median, and by about 0.3 e at most, in perchlorates, where our DFT code's match a calculation with all the electrons."}, "notes": ["Sites are numbered by element in the order of the structure's list, and are given only where an element's atoms differ by 0.05 e or more.", "A Bader charge is not an oxidation state: in a salt it's usually smaller, and in an alloy it also counts how the atoms share the space.", "Our own script averages the atoms' charges, and gives any maximum of the density on a bond between two like atoms of a non-metal or metalloid to those atoms.", "The values leave out spin–orbit coupling.", "The remaining notes are on the crystal's structure and ground state.", "r²SCAN+rVV10 puts Cu's and Ag's filled d levels too high, so such a compound's gap is typically 0.6 to 1.1 eV too narrow, and can close."], "values": {"mean_charges_e": {"Ag": 0.34, "Sb": 1.17, "C": 0.34, "N": -1.16, "H": 0.26, "S": -0.86}, "charges_of_unlike_sites_e": {"C1": 0.37, "C2": 0.31, "H1": 0.46, "H2": 0.01, "H3": 0.4, "H4": 0.03, "H5": 0.04, "H6": 0.46, "H7": 0.05, "H8": 0.41, "H9": 0.52, "S1": -0.83, "S2": -0.89, "S3": -0.87}, "mean_basin_volumes_Å3": {"Ag": 20.5, "Sb": 22.3, "C": 7.9, "N": 13.3, "H": 4.7, "S": 28.4}}, "structure": {"cell": {"a": 6.103, "b": 11.89, "c": 7.395, "beta": 119.11}, "sites": [["Ag", "2a", 0, 0.1046, 0], ["Ag", "2a", 0.4094, 0.115, 0.91], ["Sb", "2a", 0.5943, 0.1062, 0.4942], ["C", "2a", 0.1471, 0.4829, 0.7966], ["C", "2a", 0.9059, 0.4496, 0.1853], ["N", "2a", 0.1093, 0.3721, 0.7015], ["N", "2a", 0.9395, 0.339, 0.2863], ["H", "2a", 0.0692, 0.2913, 0.2686], ["H", "2a", 0.2054, 0.478, 0.9621], ["H", "2a", 0.275, 0.3296, 0.7595], ["H", "2a", 0.2967, 0.4729, 0.2844], ["H", "2a", 0.7518, 0.4935, 0.191], ["H", "2a", 0.7739, 0.2944, 0.2274], ["H", "2a", 0.8529, 0.4362, 0.023], ["H", "2a", 0.9948, 0.3248, 0.7364], ["H", "2a", 1.0049, 0.3509, 0.4496], ["S", "2a", 0.0155, 0.1004, 0.5368], ["S", "2a", 0.3906, 0.2323, 0.1961], ["S", "2a", 0.6533, 0.2365, 0.7694]], "relaxed_in": "r²SCAN+rVV10", "starting_structure": "a measured one from the Crystallography Open Database"}, "ground_state": {"method": "r²SCAN+rVV10", "program": "our DFT code", "energy_above_hull_meV_per_atom": 50, "magnetic_order": "none"}, "run_times": {"this_property": ["Our DFT code, r²SCAN+rVV10 single point with Bader charges (38 atoms, 90 k-points): 38 s on 16 vCPUs (AMD EPYC)."]}}